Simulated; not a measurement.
{"series": "Responses to fields and strains: AlN with 4 X on cation sites and 4 Si on cation sites, in a cell of 48 formula units, as a film at +3% strain", "what_changes": "the element X", "about": "These values are gathered from the members' own records, and the series may have further members that aren't given here. A pair of members is compared in the methods that have both. The methods disagree on it if two put it in opposite orders, each by more than any stated margin, and it's otherwise too close to tell if one is within that margin. Signs are counted likewise. A percentage is null where the mean size is within the margin. Agreement between methods doesn't show that they're right.", "quantities": [{"quantity": "the wurtzite phase's static permittivity along c", "methods_and_checks": ["DFT, for one domain at 0 K, from structures that the learned potential PET-MAD proposed. Each functional has its own relaxations. Against measurements, the static permittivity of stress-free cells in r²SCAN+rVV10 had errors of −35 to +15% (9 values) in AlN and its alloys."], "members": [{"member": "Mg", "r²SCAN+rVV10": 9.95, "r²SCAN": 9.94, "PBEsol": 10.78, "LDA": 10.5}, {"member": "Ca", "r²SCAN+rVV10": 10.47, "r²SCAN": 10.5, "PBEsol": 11.3, "LDA": 11.02}, {"member": "Zn", "r²SCAN+rVV10": 10.18, "r²SCAN": 10.18, "PBEsol": 11.03, "LDA": 10.72}], "agreement": {"margin": 0.05, "all methods": {"on_each_member's_sign": {"agree": 3, "disagree": 0}, "on_each_pair's_order": {"agree": 3, "disagree": 0}}, "r²SCAN against r²SCAN+rVV10": {"on_each_member's_sign": {"agree": 3, "disagree": 0}, "on_each_pair's_order": {"agree": 3, "disagree": 0}, "mean_difference": 0.00667, "mean_absolute_difference_as_percent_of_the_mean_size": 0.1, "mean_absolute_difference_in_changes_between_members_as_percent_of_their_mean_size": 7.7}, "PBEsol against r²SCAN+rVV10": {"on_each_member's_sign": {"agree": 3, "disagree": 0}, "on_each_pair's_order": {"agree": 3, "disagree": 0}, "mean_difference": 0.837, "mean_absolute_difference_as_percent_of_the_mean_size": 8.2, "mean_absolute_difference_in_changes_between_members_as_percent_of_their_mean_size": 3.8}, "LDA against r²SCAN+rVV10": {"on_each_member's_sign": {"agree": 3, "disagree": 0}, "on_each_pair's_order": {"agree": 3, "disagree": 0}, "mean_difference": 0.547, "mean_absolute_difference_as_percent_of_the_mean_size": 5.4, "mean_absolute_difference_in_changes_between_members_as_percent_of_their_mean_size": 1.9}}}, {"quantity": "the wurtzite phase's e33, in C/m²", "methods_and_checks": ["DFT, for one domain at 0 K, from structures that the learned potential PET-MAD proposed. Each functional has its own relaxations. Against measurements, the constants e of stress-free cells in r²SCAN+rVV10 had errors of −13 to +24% (14 values) in AlN and its alloys."], "members": [{"member": "Mg", "r²SCAN+rVV10": 2.15, "r²SCAN": 2.08, "PBEsol": 2.28, "LDA": 2.36}, {"member": "Ca", "r²SCAN+rVV10": 2.11, "r²SCAN": 2.06, "PBEsol": 2.24, "LDA": 2.31}, {"member": "Zn", "r²SCAN+rVV10": 2.03, "r²SCAN": 1.96, "PBEsol": 2.16, "LDA": 2.23}], "agreement": {"margin": 0.015, "all methods": {"on_each_member's_sign": {"agree": 3, "disagree": 0}, "on_each_pair's_order": {"agree": 3, "disagree": 0}}, "r²SCAN against r²SCAN+rVV10": {"on_each_member's_sign": {"agree": 3, "disagree": 0}, "on_each_pair's_order": {"agree": 3, "disagree": 0}, "mean_difference": -0.0633, "mean_absolute_difference_as_percent_of_the_mean_size": 3.0, "mean_absolute_difference_in_changes_between_members_as_percent_of_their_mean_size": 16.7}, "PBEsol against r²SCAN+rVV10": {"on_each_member's_sign": {"agree": 3, "disagree": 0}, "on_each_pair's_order": {"agree": 3, "disagree": 0}, "mean_difference": 0.13, "mean_absolute_difference_as_percent_of_the_mean_size": 6.2, "mean_absolute_difference_in_changes_between_members_as_percent_of_their_mean_size": 0.0}, "LDA against r²SCAN+rVV10": {"on_each_member's_sign": {"agree": 3, "disagree": 0}, "on_each_pair's_order": {"agree": 3, "disagree": 0}, "mean_difference": 0.203, "mean_absolute_difference_as_percent_of_the_mean_size": 9.7, "mean_absolute_difference_in_changes_between_members_as_percent_of_their_mean_size": 8.3}}}, {"quantity": "the wurtzite phase's d33 with its plane clamped, in pm/V", "methods_and_checks": ["DFT, for one domain at 0 K, from structures that the learned potential PET-MAD proposed. Each functional has its own relaxations. Against measurements, the constants d of stress-free cells in r²SCAN+rVV10 had errors of −22 to +28% (9 values) in AlN and its alloys."], "members": [{"member": "Mg", "r²SCAN+rVV10": 7.86, "r²SCAN": 7.54, "PBEsol": 9.24, "LDA": 9.19}, {"member": "Ca", "r²SCAN+rVV10": 8.08, "r²SCAN": 7.89, "PBEsol": 9.51, "LDA": 9.43}, {"member": "Zn", "r²SCAN+rVV10": 6.88, "r²SCAN": 6.64, "PBEsol": 8.1, "LDA": 8.01}], "agreement": {"margin": 0.05, "all methods": {"on_each_member's_sign": {"agree": 3, "disagree": 0}, "on_each_pair's_order": {"agree": 3, "disagree": 0}}, "r²SCAN against r²SCAN+rVV10": {"on_each_member's_sign": {"agree": 3, "disagree": 0}, "on_each_pair's_order": {"agree": 3, "disagree": 0}, "mean_difference": -0.25, "mean_absolute_difference_as_percent_of_the_mean_size": 3.3, "mean_absolute_difference_in_changes_between_members_as_percent_of_their_mean_size": 10.8}, "PBEsol against r²SCAN+rVV10": {"on_each_member's_sign": {"agree": 3, "disagree": 0}, "on_each_pair's_order": {"agree": 3, "disagree": 0}, "mean_difference": 1.34, "mean_absolute_difference_as_percent_of_the_mean_size": 17.7, "mean_absolute_difference_in_changes_between_members_as_percent_of_their_mean_size": 17.5}, "LDA against r²SCAN+rVV10": {"on_each_member's_sign": {"agree": 3, "disagree": 0}, "on_each_pair's_order": {"agree": 3, "disagree": 0}, "mean_difference": 1.27, "mean_absolute_difference_as_percent_of_the_mean_size": 16.7, "mean_absolute_difference_in_changes_between_members_as_percent_of_their_mean_size": 18.3}}}, {"quantity": "the wurtzite phase's thickness coupling kt², in %", "methods_and_checks": ["DFT, for one domain at 0 K, from structures that the learned potential PET-MAD proposed. Each functional has its own relaxations. Against measurements, the coupling of stress-free cells in r²SCAN+rVV10 had errors of −4 to +94% (7 values) in AlN and its alloys."], "members": [{"member": "Mg", "r²SCAN+rVV10": 16.1, "r²SCAN": 15.1, "PBEsol": 18.1, "LDA": 18.9}, {"member": "Ca", "r²SCAN+rVV10": 15.5, "r²SCAN": 14.9, "PBEsol": 17.5, "LDA": 18.3}, {"member": "Zn", "r²SCAN+rVV10": 13.4, "r²SCAN": 12.6, "PBEsol": 15.2, "LDA": 15.9}], "agreement": {"margin": 0.15, "all methods": {"on_each_member's_sign": {"agree": 3, "disagree": 0}, "on_each_pair's_order": {"agree": 3, "disagree": 0}}, "r²SCAN against r²SCAN+rVV10": {"on_each_member's_sign": {"agree": 3, "disagree": 0}, "on_each_pair's_order": {"agree": 3, "disagree": 0}, "mean_difference": -0.8, "mean_absolute_difference_as_percent_of_the_mean_size": 5.3, "mean_absolute_difference_in_changes_between_members_as_percent_of_their_mean_size": 14.8}, "PBEsol against r²SCAN+rVV10": {"on_each_member's_sign": {"agree": 3, "disagree": 0}, "on_each_pair's_order": {"agree": 3, "disagree": 0}, "mean_difference": 1.93, "mean_absolute_difference_as_percent_of_the_mean_size": 12.9, "mean_absolute_difference_in_changes_between_members_as_percent_of_their_mean_size": 7.4}, "LDA against r²SCAN+rVV10": {"on_each_member's_sign": {"agree": 3, "disagree": 0}, "on_each_pair's_order": {"agree": 3, "disagree": 0}, "mean_difference": 2.7, "mean_absolute_difference_as_percent_of_the_mean_size": 18.0, "mean_absolute_difference_in_changes_between_members_as_percent_of_their_mean_size": 11.1}}}, {"quantity": "the wurtzite phase's C33, in GPa", "methods_and_checks": ["DFT, for one domain at 0 K, from structures that the learned potential PET-MAD proposed. Each functional has its own relaxations. Against measurements, the stiffness of stress-free cells in r²SCAN+rVV10 had errors of −16 to +14% (19 values) in AlN and its alloys."], "members": [{"member": "Mg", "r²SCAN+rVV10": 274.0, "r²SCAN": 276.0, "PBEsol": 246.0, "LDA": 256.0}, {"member": "Ca", "r²SCAN+rVV10": 261.0, "r²SCAN": 262.0, "PBEsol": 235.0, "LDA": 245.0}, {"member": "Zn", "r²SCAN+rVV10": 294.0, "r²SCAN": 296.0, "PBEsol": 267.0, "LDA": 279.0}], "agreement": {"margin": 1.5, "all methods": {"on_each_member's_sign": {"agree": 3, "disagree": 0}, "on_each_pair's_order": {"agree": 3, "disagree": 0}}, "r²SCAN against r²SCAN+rVV10": {"on_each_member's_sign": {"agree": 3, "disagree": 0}, "on_each_pair's_order": {"agree": 3, "disagree": 0}, "mean_difference": 1.67, "mean_absolute_difference_as_percent_of_the_mean_size": 0.6, "mean_absolute_difference_in_changes_between_members_as_percent_of_their_mean_size": 3.0}, "PBEsol against r²SCAN+rVV10": {"on_each_member's_sign": {"agree": 3, "disagree": 0}, "on_each_pair's_order": {"agree": 3, "disagree": 0}, "mean_difference": -27.0, "mean_absolute_difference_as_percent_of_the_mean_size": 9.8, "mean_absolute_difference_in_changes_between_members_as_percent_of_their_mean_size": 6.1}, "LDA against r²SCAN+rVV10": {"on_each_member's_sign": {"agree": 3, "disagree": 0}, "on_each_pair's_order": {"agree": 3, "disagree": 0}, "mean_difference": -16.3, "mean_absolute_difference_as_percent_of_the_mean_size": 5.9, "mean_absolute_difference_in_changes_between_members_as_percent_of_their_mean_size": 9.1}}}]}